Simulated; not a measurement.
{"material": "amorphous Si₆₉Al₁₇Ca₁₄ oxynitride with 25% N", "nominal_atomic_percent": {"Al": 6.59, "Ca": 5.43, "N": 15.3, "O": 45.91, "Si": 26.77}, "how_its_cells_were_made": "The learned potential PET-MAD-S 1.6 cooled 6 melts of about 100 atoms (starting temperature 3600 to 4400 K) at 79 to 96 K/ps, with its pressure corrected to DFT's, to 45% of their starting temperature, and then to 300 K in a few ps. VASP, in r²SCAN+rVV10 without spin, then relaxed each glass's atoms and volume at 0 K. Springs kept the hot anions from pairing. So fast a quench leaves more disorder than a real glass has, and the composition may really crystallise or unmix.", "cell": "Number 4 of 6. One cell's values scatter about the glass's.", "atoms_in_the_cell": {"Al": 7, "Ca": 5, "N": 15, "O": 45, "Si": 26}, "structure": {"method": "A learned potential's quench, last relaxed in r²SCAN+rVV10 by our DFT code.", "cubic_cell_side_angstrom": 10.782, "positions_angstrom": {"Al": [[4.94, 10.44, 4.87], [0.21, 6.01, 2.77], [2.06, 2.81, 6.22], [1.75, 9.41, 0.78], [6.32, 0.04, 1.28], [9.85, 7.81, 1.17], [8.83, 2.86, 6.82]], "Ca": [[1.39, 2.55, 0.79], [5.3, 10.08, 8.64], [9.76, 0.26, 2.16], [7.82, 0.68, 4.55], [2.16, 9.91, 6.83]], "N": [[1.63, 3.64, 4.69], [9.76, 5.08, 3.85], [1.65, 4.69, 10.26], [6.95, 5.06, 4.32], [0.6, 10.68, 8.83], [5.32, 1.7, 0.94], [10.67, 9.34, 0.53], [0.11, 2.52, 2.77], [5.54, 2.71, 3.68], [10.54, 6.12, 1.01], [7.57, 2.89, 10.11], [1.6, 2.14, 9.27], [4.16, 4.88, 4.78], [8.43, 7.49, 4.93], [4.39, 0.33, 3.2]], "O": [[1.88, 5.78, 3.14], [5.74, 3.24, 6.4], [9.79, 2.31, 8.34], [6.76, 0.25, 10.31], [2.45, 8.62, 10.18], [10.33, 7.74, 3.03], [2.08, 4.0, 7.47], [3.58, 2.22, 5.6], [2.1, 6.26, 5.67], [8.49, 4.52, 7.1], [5.57, 1.77, 8.69], [8.45, 6.97, 8.09], [2.18, 9.38, 2.46], [5.73, 9.18, 1.08], [6.73, 8.37, 9.51], [9.06, 9.45, 8.98], [5.42, 0.5, 6.37], [8.17, 8.05, 0.95], [8.24, 3.02, 3.01], [5.81, 7.12, 5.58], [3.54, 6.45, 9.38], [3.3, 0.21, 8.54], [10.19, 3.45, 0.01], [0.32, 8.25, 5.59], [9.64, 0.92, 10.55], [7.63, 1.61, 6.88], [3.85, 8.58, 7.83], [6.3, 4.51, 1.8], [7.62, 0.29, 2.39], [1.5, 7.64, 7.87], [3.88, 5.35, 1.08], [0.99, 1.48, 6.68], [9.54, 9.98, 4.28], [5.21, 6.62, 3.0], [6.44, 9.51, 4.69], [2.14, 0.34, 0.37], [1.75, 0.77, 3.92], [2.96, 2.54, 2.48], [10.06, 5.36, 9.17], [3.81, 3.88, 9.59], [10.5, 6.01, 6.72], [9.46, 2.63, 5.2], [3.32, 9.68, 4.94], [6.0, 6.66, 0.43], [7.25, 8.94, 7.05]], "Si": [[2.86, 10.39, 3.5], [0.95, 7.0, 6.48], [9.1, 2.44, 10.06], [6.68, 8.12, 0.38], [9.35, 5.68, 7.8], [2.14, 0.5, 9.55], [9.73, 3.33, 3.72], [7.93, 8.43, 8.44], [6.97, 8.27, 5.56], [10.15, 10.19, 9.94], [4.72, 3.26, 5.12], [3.29, 5.24, 10.39], [2.43, 5.14, 4.52], [0.43, 1.49, 8.18], [5.45, 5.97, 4.48], [4.56, 1.86, 2.44], [6.04, 1.82, 7.14], [9.88, 8.45, 4.47], [5.35, 5.8, 1.6], [2.3, 3.64, 8.99], [6.8, 3.75, 3.14], [8.43, 5.84, 4.48], [6.3, 1.83, 10.24], [10.76, 5.03, 10.57], [1.63, 2.38, 3.55], [2.89, 7.83, 8.84]]}}, "density": {"method": "The volume that VASP's r²SCAN+rVV10 gave after the learned potential's quench.", "known_error": "It was 4% from the measured density (root mean square) in 45 oxide glasses and dense films.", "g_per_cm3": 2.72}, "thermal_conductivity": {"method": "Calculated by the harmonic theory of Allen and Feldman, in r²SCAN+rVV10 without spin, by our plane-wave PAW DFT code. That relaxed the cell's atoms again at its volume, to 0.003 eV/Å, and found its force constants by perturbation theory, at 500 eV and Γ. They were interpolated to 4×4×4 wavevectors, with the long-ranged forces of the Born charges. A mode's diffusivity sums its couplings to the others by the heat flux, and we gave that sum's delta function a Gaussian's standard deviation of 1.5 meV, which is four spacings of the lower half of the modes. The modes have Bose–Einstein statistics, and the structure is frozen at every temperature. Anharmonicity, the long free paths of sound waves, any electrons' heat and a film's interfaces are left out.", "known_error": "It usually reads low, and it failed its check on films. For about 55 bulk oxide glasses at room temperature, it gave a median 0.8 of the measured value, and 0.65 to 1.1 for eight in ten. About a quarter of those were measured as diffusivities, which we multiplied by our own heat capacities. For 19 oxide and nitride films the median was 0.8 too, but that range was 0.5 to 1.6, and it predicted the changes between one laboratory's films no better than assuming none. In–Zn and In–Ga–Zn oxides read 0.45 to 0.75, and no oxide of Hf or Zr could be checked. Other temperatures are nearly unchecked, and the cold values can be much lower still, as Si₃N₄'s was at 100 K.", "at_300_k_w_per_m_k": 0.983, "along_x_y_and_z_at_300_k_w_per_m_k": [0.956, 0.954, 1.04], "by_temperature_w_per_m_k": {"100 K": 0.453, "150 K": 0.657, "200 K": 0.801, "250 K": 0.906, "300 K": 0.983, "400 K": 1.09, "500 K": 1.15, "600 K": 1.19}}, "dielectric_response": {"method": "Perturbation theory in r²SCAN+rVV10 by our DFT code, on a shifted 2×2×2 mesh, with the ions' part from the harmonic modes at Γ. One soft mode can dominate that part in a cell.", "known_error": "These weren't themselves checked against measurements. In 356 oxide cells both constants were a median 2% above those of a method in VASP, whose static constant erred by about 25% against measured oxides. That one was 1.6 to 1.8 times too high for five of nine films with much La or Zr, and only 0.4 to 0.6 of the four highest measured constants, those of Nb₂O₅, SrTa₂O₆, LaLuO₃ and a bismuth borate.", "electronic_dielectric_constant": 2.81, "static_dielectric_constant": 6.38, "mean_born_charges_e": {"Al": 2.64, "Ca": 2.36, "N": -2.11, "O": -1.79, "Si": 3.15}}, "run_times": ["r²SCAN+rVV10 relaxation, perturbation theory with a field and Allen–Feldman sums in our DFT code (98 atoms): 364 s on 16 vCPUs (AMD EPYC)."]}